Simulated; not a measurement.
{"film": "amorphous GeSe₂", "guest": "Zr", "charge": "0", "method": "Plane-wave PAW DFT in our DFT code, at Γ, in fixed periodic cells with one added atom of the guest. Many starts were proposed by a learned potential, and r²SCAN found every structure here, with a cutoff of 330 eV, coarse grids and a held total spin. Energies are single points at those structures, with a free spin and the program's search for lower electronic states, in r²SCAN, r²SCAN+rVV10 and PBEsol at 570 eV, and in HSE06 and DD-PBE0 at 510 eV. (The cutoffs are smooth, and the program's warnings quote their upper ends, 10% higher.) Another method may prefer another site, spin or path than r²SCAN's. DD-PBE0 is PBE0 with 1/ε∞ of exact exchange, here 0.18. A full shell with a wide gap was tested for a magnetic state only in r²SCAN. There is no spin–orbit coupling, and no thermal or zero-point term. A cell's highest filled and lowest empty Kohn–Sham levels are given where they lie at the guest, shifted for its images, which can put them outside the gap.", "cells": "The film is modelled by 6 periodic cells, with no surface, which were chosen from 10 for a low energy and a wide gap. First a learned NEP potential quenched them from the melt at a median rate of about 0.5 K/ps under 0.3 GPa, and the learned PET-MAD-S 1.6 annealed those. r²SCAN, in an earlier build of our DFT code, then aged each by keeping whichever of over 100 local disturbances lowered it, and r²SCAN+rVV10 relaxed it to zero stress. This record uses 3 of them. ", "check_against_measurements": "This film and charge haven't been checked. In the method's main check, which it missed, singly charged ions' barriers in SiO₂ and As₂Se₃ were about a quarter too low. Six looser comparisons were from 56% too low to 31% too high, and four disputed or doubtful measurements were missed by factors of 2 to 9.", "known_errors": "Cells' barriers scatter by a median 21% of their mean. A missed chain leaves a barrier too high, and a missed site too low. Searched twice as hard from another seed, 11 barriers under 2.8 eV moved by a mean of 7% (37% at worst). Higher ones are usually too high: 11 moved by a mean of 12% (39% at worst), mostly downwards. The RPA, at r²SCAN's structures, differed from 113 full shells' barriers by a mean of 4%, and VASP's r²SCAN from 14 barriers by 1%. In cells four times as large, 9 barriers at charge +1 moved by a mean of 1.4%, and 3 other saddles weren't found again. Real films have rarer and deeper traps, and other defects, than a few small cells do.", "film_alone": {"atoms_in_a_cell": {"Ge": 34, "Se": 68}, "density_g_per_cm3": 4.15, "r²SCAN_permittivity_at_Γ_as_a_median_of_three_cells": {"static": 7.86, "optical": 5.7}, "flaws_summed_over_these_cells": {"Ge with 2 bonds": 5, "Ge with 3 bonds": 3, "Se with 3 bonds": 4, "Se with 1 bonds": 1}}, "definitions": "A cell's barrier is the highest top on the lowest chain of hops found that takes the guest from its lowest site to a site at least 10 Å away, and counts from the lowest site. The search, in r²SCAN, pulled the guest from the low sites in many directions, ran elastic bands between some of them, converged the saddles that mattered, and relaxed to both sides of each. The other methods were run only at the first site and r²SCAN's one or two highest tops, so they can miss their own highest. It's that atom's own barrier, with no field and no other defect. The charge is the whole cell's, and the barrier has no correction for its images. The film's strain energy is that of its atoms as they stand, with the guest taken away, over the untouched film. Its lasting change compares the last site with the first, each emptied and relaxed. Two of the film's atoms count as bonded up to 0.33 Å over their covalent radii's sum, unless both are Si, Ge, B or P and they share two or more N, O or C neighbours. A bond is listed as broken or made only if their distance also changes by over 0.5 Å, and a metal's contacts with metals, Si or Ge aren't listed.", "this_charge's_mean_energy_over_the_stablest_at_mid-gap_eV": {"r²SCAN": 0.0, "HSE06": 0.0}, "mean_barrier_eV": {"r²SCAN": 3.41, "r²SCAN+rVV10": 3.38, "PBEsol": 2.85, "HSE06": 3.59, "DD-PBE0": 3.41}, "methods_spread_percent_of_r²SCAN's": 22, "methods_agree_on_the_cells'_order": false, "rates": {"about": "log₁₀ of the rate a second of such a move, from each method's mean barrier, with an assumed prefactor of 10¹³ a second, no field, and the film and the charge unchanged. An error of 0.2 eV is 1.5 powers of ten at 400 °C.", "100 °C": {"r²SCAN": -33.1, "r²SCAN+rVV10": -32.7, "PBEsol": -25.5, "HSE06": -35.5, "DD-PBE0": -33.1, "r²SCAN's_slowest_and_fastest_cells": [-41.6, -27.9]}, "400 °C": {"r²SCAN": -12.5, "r²SCAN+rVV10": -12.3, "PBEsol": -8.3, "HSE06": -13.9, "DD-PBE0": -12.5, "r²SCAN's_slowest_and_fastest_cells": [-17.3, -9.7]}}, "by_cell": {"cell 1": {"search": "3 paths that a learned potential proposed, 169 pulls (63 of them drawing together atoms of the film that had lost a bond) and 8 bands met 196 sites and 21 converged saddles, in 13,905 force calls, of which the last 8,173 gained little or nothing.", "barrier_eV": {"r²SCAN": 3.15, "r²SCAN+rVV10": 3.13, "PBEsol": 2.38, "HSE06": 3.44, "DD-PBE0": 3.22}, "r²SCAN": {"lowest_site": {"film's_bonds_changed": {"broken": {"Ge–Se": 1, "Se–Se": 1}}, "neighbours_Å": "Se 2.63, Se 2.64, Se 2.71, Se 2.79, Se 2.95, Se 2.97, Se 2.98", "guest's_Bader_charge_e": 1.97, "cell's_moment_μB": 0, "film's_strain_energy_eV": 4.41, "atoms_within_3.6_Å_of_the_guest_xyz": "Se -2.36 -0.74 -0.88; Se 0.41 1.40 -2.20; Se 2.34 -1.11 -0.79; Se 1.13 2.41 0.82; Se -1.83 0.86 2.15; Se 1.39 -0.53 2.57; Se -0.29 -2.91 0.57; Ge 1.95 -2.37 1.12"}, "highest_top": {"distance_from_the_lowest_site_Å": 6.1, "film's_bonds_changed_since_then": {"broken": {"Ge–Se": 3}, "made": {"Ge–Se": 5, "Se–Se": 1}}, "neighbours_Å": "Se 2.52, Se 2.67, Se 2.69, Se 2.76, Se 2.79, Ge 3.29", "guest's_Bader_charge_e": 1.95, "cell's_moment_μB": 0, "film's_strain_energy_eV": 6.19, "atoms_within_3.6_Å_of_the_guest_xyz": "Se 1.45 -2.06 0.08; Se -0.26 0.85 2.52; Se -2.60 0.07 0.66; Se -0.09 2.54 -1.07; Se -0.88 -0.85 -2.50; Ge -2.06 2.52 0.47; Ge -0.93 1.46 -3.15; Se -1.61 -3.18 0.49"}, "hops": [{"top_eV": 1.86, "neighbours_at_the_top_Å": "Se 2.56, Se 2.74, Se 2.78, Se 2.82, Se 2.86, Se 2.88, Se 2.98", "next_site_eV": 0.05, "neighbours_there_Å": "Se 2.43, Se 2.59, Se 2.64, Se 2.66, Se 3.08", "guest_moves_Å": 2.7, "film's_largest_move_Å": 2.1, "lesser_sites_passed": 3}, {"top_eV": 3.15, "top_is": "the highest point of a pull or a band, as no saddle converged", "neighbours_at_the_top_Å": "Se 2.52, Se 2.67, Se 2.69, Se 2.76, Se 2.79, Ge 3.29", "next_site_eV": 1.46, "neighbours_there_Å": "Se 2.39, Se 2.65, Se 2.82, Se 2.87, Se 2.96, Se 2.96, Ge 3.36", "guest_moves_Å": 4.4, "film's_largest_move_Å": 2.3, "lesser_sites_passed": 1}, {"top_eV": 1.8, "neighbours_at_the_top_Å": "Se 2.38, Se 2.74, Se 2.79, Se 2.84, Se 2.94, Se 2.95", "next_site_eV": 1.54, "neighbours_there_Å": "Se 2.37, Se 2.81, Se 2.81, Se 2.92, Se 3.02, Se 3.03, Se 3.05, Ge 3.31", "guest_moves_Å": 0.9, "film's_largest_move_Å": 1.6, "lesser_sites_passed": 1}, {"top_eV": 2.23, "neighbours_at_the_top_Å": "Se 2.35, Se 2.69, Se 2.70, Se 2.72, Se 2.98", "next_site_eV": 1.1, "neighbours_there_Å": "Se 2.57, Se 2.60, Se 2.67, Se 2.83, Se 2.84, Se 2.89, Se 3.01", "guest_moves_Å": 1.9, "film's_largest_move_Å": 1.5, "lesser_sites_passed": 2}, {"top_eV": 2.36, "neighbours_at_the_top_Å": "Se 2.56, Se 2.64, Se 2.70, Se 2.77, Se 2.87, Se 2.95, Se 3.38, Se 3.52", "next_site_eV": 1.55, "neighbours_there_Å": "Se 2.70, Se 2.73, Se 2.76, Se 2.76, Se 2.83, Se 2.94, Se 2.99, Se 3.13", "guest_moves_Å": 2.0, "film's_largest_move_Å": 1.8}, {"top_eV": 1.9, "neighbours_at_the_top_Å": "Se 2.51, Se 2.66, Se 2.67, Se 2.84, Se 2.85", "next_site_eV": 1.82, "neighbours_there_Å": "Se 2.54, Se 2.67, Se 2.70, Se 2.91, Se 2.93, Se 2.97", "guest_moves_Å": 2.2, "film's_largest_move_Å": 1.3, "lesser_sites_passed": 2}], "film's_bonds_changed_at_the_end": {"broken": {"Ge–Se": 4, "Se–Se": 1}, "made": {"Ge–Se": 3, "Se–Se": 2}}, "lasting_change_in_the_film_eV": 1.54}}, "cell 2": {"search": "246 pulls (96 of them drawing together atoms of the film that had lost a bond) and 5 bands met 238 sites and 15 converged saddles, in 20,735 force calls, of which the last 8,074 gained little or nothing.", "barrier_eV": {"r²SCAN": 4.04, "r²SCAN+rVV10": 4.04, "PBEsol": 3.5, "HSE06": 4.0, "DD-PBE0": 3.84}, "r²SCAN": {"lowest_site": {"film's_bonds_changed": {"broken": {"Ge–Se": 9, "Se–Se": 1}, "made": {"Ge–Se": 7, "Ge–Ge": 2}}, "neighbours_Å": "Se 2.51, Se 2.55, Se 2.64, Se 2.83, Se 2.98, Se 3.01, Se 3.54", "guest's_Bader_charge_e": 1.94, "cell's_moment_μB": 0, "film's_strain_energy_eV": 3.1, "atoms_within_3.6_Å_of_the_guest_xyz": "Se -0.44 1.77 1.73; Se 2.50 0.52 -0.08; Se -0.03 -2.19 1.47; Se -1.15 1.36 -2.20; Se 1.64 -1.52 -1.96; Se -2.91 -0.29 0.72; Ge 1.89 2.39 1.35; Ge 1.39 -3.13 -0.13; Se -1.85 -2.12 -2.14"}, "highest_top": {"distance_from_the_lowest_site_Å": 7.0, "film's_bonds_changed_since_then": {"broken": {"Ge–Se": 6, "Ge–Ge": 2}, "made": {"Ge–Se": 6, "Se–Se": 1}}, "neighbours_Å": "Se 2.42, Se 2.59, Se 2.60, Se 2.67, Se 2.91, Ge 3.09", "guest's_Bader_charge_e": 1.88, "cell's_moment_μB": 0, "film's_strain_energy_eV": 6.29, "atoms_within_3.6_Å_of_the_guest_xyz": "Se -0.81 1.84 -1.34; Se -0.30 0.91 2.41; Se 1.98 0.20 -1.67; Se -2.36 -1.22 0.34; Se 1.51 -2.48 0.17; Ge -2.48 0.97 1.57"}, "hops": [{"top_eV": 2.58, "top_is": "the highest point of a pull or a band, as no saddle converged", "neighbours_at_the_top_Å": "Se 2.40, Se 2.54, Se 2.70, Se 2.82", "next_site_eV": 1.41, "neighbours_there_Å": "Se 2.50, Se 2.73, Se 2.77, Se 2.81, Se 2.91, Se 3.05, Se 3.12", "guest_moves_Å": 0.2, "film's_largest_move_Å": 1.9, "lesser_sites_passed": 1}, {"top_eV": 3.61, "top_is": "the highest point of a pull or a band, as no saddle converged", "neighbours_at_the_top_Å": "Se 2.42, Se 2.55, Se 2.71, Se 2.77, Se 2.83", "next_site_eV": 1.14, "neighbours_there_Å": "Se 2.56, Se 2.60, Se 2.61, Se 2.65, Se 2.76, Ge 3.07", "guest_moves_Å": 4.0, "film's_largest_move_Å": 3.6, "lesser_sites_passed": 6}, {"top_eV": 3.75, "top_is": "the highest point of a pull or a band, as no saddle converged", "neighbours_at_the_top_Å": "Se 2.54, Se 2.59, Se 2.59, Se 2.72, Ge 2.81, Se 2.83, Ge 2.96", "next_site_eV": 0.86, "neighbours_there_Å": "Se 2.62, Se 2.63, Se 2.66, Se 2.75, Se 2.95, Se 3.04, Se 3.22, Ge 3.44", "guest_moves_Å": 1.9, "film's_largest_move_Å": 1.9}, {"top_eV": 2.5, "neighbours_at_the_top_Å": "Se 2.55, Se 2.56, Se 2.57, Se 2.74, Se 2.92, Ge 3.00, Ge 3.08", "next_site_eV": 0.82, "neighbours_there_Å": "Se 2.61, Se 2.64, Se 2.75, Se 2.80, Se 2.85, Se 2.92, Se 3.01, Ge 3.23", "guest_moves_Å": 0.8, "film's_largest_move_Å": 1.5}, {"top_eV": 3.52, "top_is": "the highest point of a pull or a band, as no saddle converged", "neighbours_at_the_top_Å": "Se 2.54, Se 2.75, Se 2.76, Se 2.77, Se 3.04, Se 3.15, Se 3.16, Ge 3.27", "next_site_eV": 2.15, "neighbours_there_Å": "Se 2.62, Se 2.63, Se 2.72, Se 2.79, Se 2.87, Se 2.94, Se 3.02, Ge 3.23", "guest_moves_Å": 1.3, "film's_largest_move_Å": 2.4, "lesser_sites_passed": 1}, {"top_eV": 4.04, "neighbours_at_the_top_Å": "Se 2.42, Se 2.59, Se 2.60, Se 2.67, Se 2.91, Ge 3.09", "next_site_eV": 2.22, "neighbours_there_Å": "Se 2.41, Se 2.77, Ge 2.79, Se 2.85, Se 2.90, Se 2.93, Se 2.99", "guest_moves_Å": 4.6, "film's_largest_move_Å": 4.2, "lesser_sites_passed": 4}], "film's_bonds_changed_at_the_end": {"broken": {"Ge–Se": 5, "Ge–Ge": 2}, "made": {"Ge–Se": 6, "Se–Se": 1}}, "lasting_change_in_the_film_eV": 0.06}}, "cell 3": {"search": "482 pulls (185 of them drawing together atoms of the film that had lost a bond) and 12 bands met 295 sites and 49 converged saddles, in 32,692 force calls, of which the last 1,332 gained little or nothing.", "barrier_eV": {"r²SCAN": 3.03, "r²SCAN+rVV10": 2.96, "PBEsol": 2.67, "HSE06": 3.32, "DD-PBE0": 3.17}, "r²SCAN": {"lowest_site": {"film's_bonds_changed": {"broken": {"Ge–Se": 3, "Se–Se": 1}, "made": {"Ge–Se": 2}}, "neighbours_Å": "Se 2.56, Se 2.63, Se 2.68, Se 2.71, Se 2.87, Se 2.99", "guest's_Bader_charge_e": 2.02, "cell's_moment_μB": 0, "film's_strain_energy_eV": 3.73, "atoms_within_3.6_Å_of_the_guest_xyz": "Se -0.19 -0.08 2.55; Se 1.52 -2.11 -0.40; Se -2.11 -1.62 -0.29; Se 1.82 1.85 0.78; Se 0.72 0.82 -2.65; Se -1.69 2.43 -0.41; Ge -1.73 -1.77 2.00; Ge 2.03 -1.22 -2.47; Ge 1.93 2.53 -1.40"}, "highest_top": {"distance_from_the_lowest_site_Å": 10.7, "film's_bonds_changed_since_then": {"broken": {"Ge–Se": 4}, "made": {"Ge–Se": 4, "Se–Se": 1}}, "neighbours_Å": "Se 2.49, Se 2.61, Se 2.66, Se 2.71, Ge 2.86, Ge 3.28", "guest's_Bader_charge_e": 1.89, "cell's_moment_μB": 0, "film's_strain_energy_eV": 4.26, "atoms_within_3.6_Å_of_the_guest_xyz": "Se 1.79 -0.07 -1.72; Se -0.23 -1.54 2.10; Se -1.38 2.25 -0.36; Se -2.28 -1.06 -1.02; Ge 0.51 0.98 2.64; Ge -2.61 -1.39 1.41"}, "hops": [{"top_eV": 1.35, "top_is": "the highest point of a pull or a band, as no saddle converged", "neighbours_at_the_top_Å": "Se 2.59, Se 2.59, Se 2.65, Se 2.95, Se 2.96, Se 2.97, Ge 3.10, Se 3.44", "next_site_eV": 0.54, "neighbours_there_Å": "Se 2.54, Se 2.58, Se 2.65, Se 2.68, Se 3.03, Se 3.06, Ge 3.13", "guest_moves_Å": 2.3, "film's_largest_move_Å": 2.3, "lesser_sites_passed": 1}, {"top_eV": 2.17, "neighbours_at_the_top_Å": "Se 2.52, Se 2.57, Se 2.64, Se 2.68, Ge 3.04, Se 3.04", "next_site_eV": 0.29, "neighbours_there_Å": "Se 2.63, Se 2.63, Se 2.73, Se 2.80, Se 2.82, Se 2.93, Se 3.41", "guest_moves_Å": 2.7, "film's_largest_move_Å": 2.8, "lesser_sites_passed": 3}, {"top_eV": 2.6, "neighbours_at_the_top_Å": "Se 2.56, Se 2.59, Se 2.67, Se 2.71, Se 2.91, Se 3.53", "next_site_eV": 1.2, "neighbours_there_Å": "Se 2.56, Se 2.61, Se 2.74, Se 2.80, Se 2.95, Se 3.03, Se 3.34", "guest_moves_Å": 6.9, "film's_largest_move_Å": 2.6, "lesser_sites_passed": 9}, {"top_eV": 1.94, "neighbours_at_the_top_Å": "Se 2.60, Se 2.61, Se 2.67, Se 2.74, Se 2.78, Se 2.96, Ge 3.29", "next_site_eV": 1.13, "neighbours_there_Å": "Se 2.58, Se 2.60, Se 2.68, Se 2.74, Se 2.97, Se 2.98", "guest_moves_Å": 0.2, "film's_largest_move_Å": 2.1, "lesser_sites_passed": 3}, {"top_eV": 2.96, "neighbours_at_the_top_Å": "Se 2.48, Se 2.55, Se 2.82, Se 2.85, Se 2.90, Ge 3.46", "next_site_eV": 2.05, "neighbours_there_Å": "Se 2.51, Se 2.65, Se 2.69, Se 2.76, Ge 2.82, Se 3.00", "guest_moves_Å": 5.0, "film's_largest_move_Å": 3.0, "lesser_sites_passed": 14}, {"top_eV": 3.03, "neighbours_at_the_top_Å": "Se 2.49, Se 2.61, Se 2.66, Se 2.71, Ge 2.86, Ge 3.28", "next_site_eV": 2.64, "neighbours_there_Å": "Se 2.57, Se 2.58, Se 2.71, Se 2.79, Se 2.88, Ge 2.92", "guest_moves_Å": 2.2, "film's_largest_move_Å": 1.4, "lesser_sites_passed": 1}], "film's_bonds_changed_at_the_end": {"broken": {"Ge–Se": 5}, "made": {"Ge–Se": 4, "Se–Se": 2}}, "lasting_change_in_the_film_eV": 0.87}}}, "doubts": ["Some of these results are doubtful; see the notes after them."], "notes_on_the_results": {"doubts": ["The highest top in cell 1 is the highest point of a pull or a band, as no saddle converged, so it's rough.", "At the lowest site in cell 1, the guest binds to or undoes a flaw of the cell's own (Ge with 2 bonds), which may hold some of the charge, and may be rarer in a real film.", "In cell 1 the guest leaves the film damaged, so a lower way probably exists, which may be a collective one.", "At the lowest site in cell 2, the guest binds to or undoes a flaw of the cell's own (Ge with 2 bonds, Ge with 3 bonds, Se with 3 bonds), which may hold some of the charge, and may be rarer in a real film.", "At the lowest site in cell 3, the guest binds to or undoes a flaw of the cell's own (Se with 1 bonds, Se with 3 bonds), which may hold some of the charge, and may be rarer in a real film.", "In cell 3 the guest leaves the film damaged, so a lower way probably exists, which may be a collective one.", "The search in cell 3 was still finding lower chains or sites near its end."]}, "run_times": ["further relaxations at one charge, in r²SCAN at the searches' cutoff, in our DFT code, 3 runs (103 atoms): 175 to 197 s each on one H100.", "a stretch of the search for hops, in r²SCAN at the searches' cutoff, in our DFT code, 6 runs (103 atoms): 459 to 4,154 s each on one H100.", "searches for saddles and their ends with a learned potential, and not DFT, 6 runs (103 atoms): 470 to 870 s each on one shared H100.", "saddles from proposed paths, in r²SCAN at the searches' cutoff, in our DFT code (103 atoms): 196 s on one H100.", "single points in r²SCAN, with the search for lower states, in our DFT code, 12 runs (102 to 103 atoms): 512 to 4,999 s each on 8 vCPUs (AMD EPYC 9755).", "single points in r²SCAN, then r²SCAN+rVV10, then PBEsol, with the search for lower states, in our DFT code, 7 runs (103 atoms): 619 to 1,267 s each on 8 vCPUs (AMD EPYC 9755).", "single points in HSE06, then DD-PBE0, with the search for lower states, in our DFT code, 7 runs (103 atoms): 53 to 82 s each on one H100.", "relaxations of the film with the guest taken out, in r²SCAN at the searches' cutoff, in our DFT code, 3 runs (102 atoms): 1,043 to 1,205 s each on 4 vCPUs (AMD EPYC 9755).", "bands that could complete a lower chain, in r²SCAN at the searches' cutoff, in our DFT code (103 atoms): 22 s on one H100."]}